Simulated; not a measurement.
{"formula": "Ca2YMgTe4", "space_group": "P2/m", "property": "plasma frequency and Fermi velocity", "method": {"name": "r²SCAN+rVV10", "program": "The DFT code and BoltzTraP2 26.3.1", "known_error": "In our tests on 28 metals, its plasma frequencies missed the measured ones by 13% in the median and were mostly too high, most of all in the magnets Fe and FeSn, at 1.7 and 2.6 times the measured."}, "notes": ["BoltzTraP2 interpolated the bands from 666 irreducible k-points. The sums over the Fermi surface are at 300 K, without spin–orbit coupling. The plasma frequency is Drude's, unscreened. All electrons are taken to have one mean free path λ, which isn't calculated. Correlations that make electrons heavier are left out."], "structure": {"cell": {"a": 7.573, "b": 4.341, "c": 7.645, "beta": 109.34}, "sites": [["Ca", "1a", 0, 0, 0], ["Ca", "1f", 0, 0.5, 0.5], ["Y", "1e", 0.5, 0.5, 0], ["Mg", "1g", 0.5, 0, 0.5], ["Te", "2m", 0.2586, 0, 0.7468], ["Te", "2n", 0.2665, 0.5, 0.2619]], "relaxed_in": "r²SCAN+rVV10", "starting_structure": "a calculated one from the Alexandria database"}, "values": {"plasma_frequency_eV": 2.91, "rms_fermi_velocity_1e5_m_per_s": 5.51, "resistivity_times_mean_free_path_1e-16_ohm_m2": 33.0, "lowest_plasma_frequency_eV": 2.42, "highest_plasma_frequency_eV": 3.28, "resistivity_times_mean_free_path_along_best_axis_1e-16_ohm_m2": 27.6, "resistivity_times_mean_free_path_along_worst_axis_1e-16_ohm_m2": 45.7}, "ground_state": {"method": "r²SCAN+rVV10", "program": "dft", "energy_above_hull_meV_per_atom": 63, "magnetic_order": "none"}, "notes_on_the_results": {"notes": ["The plasma frequency is 3.28 eV along b, 2.97 at 6° from the normal to the ab plane and 2.42 at 6° from a, with a root mean square of 2.91. On their own k-mesh, these sums have 0.32 states per eV and atom at the Fermi level.", "The resistivity times λ is 27.6 × 10⁻¹⁶ Ω m² along b, 30.5 at 4° from the normal to the ab plane and 45.7 at 4° from a, with a harmonic mean of 33.0."]}, "run_times": {"this_property": ["r²SCAN+rVV10 single point with band energies, 5 runs (8 atoms, 200 k-points): from 11 s (bands at 241 k-points) to 20 s (bands at 666 k-points) on 16 vCPUs, summing to 81 s.", "BoltzTraP2, band interpolation and Boltzmann transport, 3 runs (8 atoms, 3 bands): from 4 s (100 irreducible k-points) to 4 s (666 irreducible k-points) on 4 vCPUs (AMD EPYC), summing to 12 s.", "Together these used 22 vCPU-minutes."]}}